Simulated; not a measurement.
{"formula": "LiBrCl4", "space_group": "P-1", "property": "refractive index and optical absorption", "method": {"name": "r²SCAN+rVV10 by independent particles, moved to HSE06's gap, without excitons, local fields, phonons or spin–orbit coupling", "program": "dft", "known_error": "In our tests on 54 crystals with direct gaps over 1.2 eV, it missed the refractive index measured below the gap by 3% on average, while Abbe numbers were about a quarter too high, and absorption near the edge was often only half the measured."}, "notes": ["Local fields would lower the index and the absorption most for light polarised perpendicular to its layers. In our tests on four layered semiconductors, that index less the one within the layers was 0.2 to 0.6 too high, so a large birefringence may be half the real one, and a small one many times too small or of the wrong sign.", "The onsets share the error of HSE06's gap. In our tests on 150 semiconductors to which it gave 1 to 4 eV, HSE06 missed the measured gap by 0.3 eV on average, and was up to about 1 eV too narrow in ionic ones.", "Coordinates of k are in the reciprocal axes of the conventional cell.", "The remaining notes are on the crystal's structure and ground state.", "The gap of a halide in r²SCAN+rVV10 is typically 25 to 35% too narrow, by our tests."], "caution": "The crystal's structure or ground state is in some doubt; see the notes after the results.", "structure": {"cell": {"a": 5.922, "b": 7.706, "c": 7.875, "alpha": 87.71, "beta": 112.73, "gamma": 114.71}, "sites": [["Li", "2i", 0.2261, 0.1923, -0.044], ["Br", "2i", 0.139, 0.8425, 0.6226], ["Cl", "2i", 0.1516, 0.8635, -0.0507], ["Cl", "2i", 0.1667, 0.8415, 0.3412], ["Cl", "2i", 0.5623, 0.4067, 0.8119], ["Cl", "2i", 0.3964, 0.605, 0.728]], "relaxed_in": "r²SCAN+rVV10", "starting_structure": "a calculated one from the Alexandria database"}, "values": {"refractive_index_at_long_wavelengths": 2.17, "electronic_permittivity": 4.72, "refractive_index_at_589_nm": 2.36, "refractive_index_at_589_nm_by_polarisation": {"at 55° from a": 1.61, "at 26° from b": 2.5, "at 11° from c": 2.8}, "birefringence_at_long_wavelengths": 0.927, "birefringence_at_589_nm": 1.188, "abbe_number": 7.5, "onset_of_direct_absorption_at_1_per_μm_eV": 3.27, "onset_above_band_gap_eV": 0.04, "onset_of_direct_absorption_at_10_per_μm_eV": 3.45, "direct_absorption_at_589_nm_per_μm": 0, "efficiency_of_an_ideal_solar_cell_0.5_μm_thick_by_direct_absorption_percent": 2.4}, "ground_state": {"method": "r²SCAN+rVV10", "program": "dft", "energy_above_hull_meV_per_atom": 60, "magnetic_order": "none"}, "notes_on_the_results": {"notes": ["Every transition is moved up by 0.95 eV, which makes the least direct gap 3.26 eV, as in HSE06. The band gap in HSE06 is 3.23 eV, and without phonons nothing is absorbed between the two.", "The transition across r²SCAN+rVV10's least direct gap, at the zone-boundary point k = (0.5, 0, −0.5), is weak: its Kane energy 2|p|²/m is 0.26 eV, as a mean over polarisations. The first transition at that point whose mean Kane energy is 1 eV or more lies 0.24 eV higher.", "Some polarisation reaches 1 per μm at 3.26 eV, and at 4.34 eV all of them do, a spread of 1.08 eV. The first polarisation lies at 15° from c and the last at 56° from a, 84° apart.", "Up to 10 eV, the mean ε₂, smoothed by 0.1 eV, has peaks of 14 at 3.9 eV, 1.2 at 6.5 eV and 2.6 at 9.1 eV.", "The remaining notes are on the crystal's structure and ground state.", "The crystal's relaxation moved far from the starting structure."]}, "run_times": {"this_property": ["HSE06 single point with band energies (12 atoms, 36 k-points, bands at 8 k-points): 13 s on 16 vCPUs (Intel Xeon).", "r²SCAN+rVV10 single point with independent-particle optics (12 atoms, 60 k-points, 93 bands, k·p interpolation between the k-points): 10 s on 16 vCPUs (AMD EPYC).", "r²SCAN+rVV10 single point with independent-particle optics (12 atoms, 60 k-points, 1 k-point for the optics, 22 empty bands): 6 s on 16 vCPUs (AMD EPYC).", "Together these used 7.7 vCPU-minutes."]}}